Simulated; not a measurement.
{"formula": "CuIBr5", "space_group": "P-1", "property": "Bader charges", "method": {"name": "r²SCAN+rVV10, with Bader's analysis of the density", "program": "our DFT code", "known_error": "In our tests on over 100 crystals, our DFT code's and VASP's mean charges of an element differed by 0.01 e in the median, and by about 0.3 e at most, in perchlorates, where our DFT code's match a calculation with all the electrons."}, "notes": ["Sites are numbered by element in the order of the structure's list, and are given only where an element's atoms differ by 0.05 e or more.", "A Bader charge is not an oxidation state: in a salt it's usually smaller, and in an alloy it also counts how the atoms share the space.", "Our own script averages the atoms' charges, and gives any maximum of the density on a bond between two like atoms of a non-metal or metalloid to those atoms.", "The values leave out spin–orbit coupling.", "The remaining notes are on the crystal's structure and ground state.", "Without a U, the gap in r²SCAN+rVV10 of a compound with moments on an open d shell can be several times too narrow.", "r²SCAN+rVV10 can choose the wrong magnetic order, or give one to a crystal that really has none."], "values": {"mean_charges_e": {"Cu": 0.81, "I": 0.81, "Br": -0.32}, "charges_of_unlike_sites_e": {"Br1": -0.4, "Br2": -0.3, "Br3": -0.29, "Br4": -0.31, "Br5": -0.3}, "mean_basin_volumes_Å3": {"Cu": 12.4, "I": 29.2, "Br": 35.3}}, "structure": {"cell": {"a": 7.907, "b": 8.546, "c": 8.492, "alpha": 115.28, "beta": 88.3, "gamma": 110.5}, "sites": [["Cu", "1a", 0, 0, 0], ["Cu", "1g", 0, 0.5, 0.5], ["I", "2i", 0.2569, 0.1383, 0.4865], ["Br", "2i", 0.0162, 0.6956, 0.8147], ["Br", "2i", 0.2258, 0.7932, 0.391], ["Br", "2i", 0.234, 0.2069, 0.8164], ["Br", "2i", 0.291, 0.5049, 0.578], ["Br", "2i", 0.3006, 0.0845, 0.1422]], "relaxed_in": "r²SCAN+rVV10", "starting_structure": "a calculated one from the Alexandria database"}, "ground_state": {"method": "r²SCAN+rVV10", "program": "our DFT code", "energy_above_hull_meV_per_atom": 70, "magnetic_order": "ferrimagnetic"}, "notes_on_the_results": {"notes": ["The basins leave out 9% of the cell, where the density is under 0.001 electrons per bohr³.", "The remaining notes are on the crystal's structure and ground state.", "Its opposed Cu moments are equal, as in an antiferromagnet, and it counts as ferrimagnetic only because no symmetry relates their sites."]}, "run_times": {"this_property": ["Our DFT code, r²SCAN+rVV10 single point with Bader charges (14 atoms, 96 k-points, spin-polarised): 2.0 min on 16 vCPUs (Intel Xeon)."]}}